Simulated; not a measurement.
{"formula": "Au3Ga2Bi2", "space_group": "C2/m", "property": "plasma frequency and Fermi velocity", "method": {"name": "r²SCAN", "program": "The DFT code and BoltzTraP2 26.3.1", "known_error": "In our tests on 28 metals, its plasma frequencies missed the measured ones by 13% in the median and were mostly too high, most of all in the magnets Fe and FeSn, at 1.7 and 2.6 times the measured."}, "notes": ["BoltzTraP2 interpolated the bands from 357 irreducible k-points. The sums over the Fermi surface are at 300 K, without spin–orbit coupling. The plasma frequency is Drude's, unscreened. All electrons are taken to have one mean free path λ, which isn't calculated. Correlations that make electrons heavier are left out."], "values": {"plasma_frequency_eV": 4.69, "rms_fermi_velocity_1e5_m_per_s": 9.16, "resistivity_times_mean_free_path_1e-16_ohm_m2": 21.6, "lowest_plasma_frequency_eV": 3.9, "highest_plasma_frequency_eV": 5.67, "resistivity_times_mean_free_path_along_best_axis_1e-16_ohm_m2": 15.5, "resistivity_times_mean_free_path_along_worst_axis_1e-16_ohm_m2": 29.2}, "structure": {"cell": {"a": 10.587, "b": 4.311, "c": 7.409, "beta": 90.14}, "sites": [["Au", "2a", 0, 0, 0], ["Au", "4i", 0.2124, 0, 0.7688], ["Ga", "4i", 0.3628, 0, 0.0571], ["Bi", "4i", 0.1452, 0, 0.3785]], "relaxed_in": "r²SCAN", "starting_structure": "a calculated one from the Alexandria database"}, "ground_state": {"method": "r²SCAN", "program": "dft", "energy_above_hull_meV_per_atom": 59, "magnetic_order": "none"}, "notes_on_the_results": {"notes": ["The plasma frequency is 5.67 eV along b, 4.32 at 15° from [10−1] and 3.90 at 6° from [101], with a root mean square of 4.69. On their own k-mesh, these sums have 0.24 states per eV and atom at the Fermi level.", "The resistivity times λ is 15.5 × 10⁻¹⁶ Ω m² along b, 24.7 at 7° from [10−1] and 29.2 at 13° from [101], with a harmonic mean of 21.6."]}, "run_times": {"this_property": ["r²SCAN single point with band energies, 3 runs (7 atoms, 288 k-points): from 10 s (bands at 357 k-points) to 21 s (bands at 320 k-points) on 16 vCPUs (AMD EPYC), summing to 43 s.", "BoltzTraP2, band interpolation and Boltzmann transport, 2 runs (7 atoms, 5 bands): 10 s (134 irreducible k-points) and 11 s (357 irreducible k-points) on 4 vCPUs (Intel Xeon).", "Together these used 13 vCPU-minutes."]}}